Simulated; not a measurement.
{"formula": "MgNi4O8", "space_group": "R-3m", "property": "vacancy", "of": {"defect": "O vacancy", "site": ["O", "6c", 0, 0, 0.2312], "charge": 0}, "method": {"name": "r²SCAN+U (U = 2.4 eV on Ni) supercell, relaxed in a fixed cell", "program": "dft", "known_error": ""}, "notes": ["It is in an antiferromagnetic supercell of 104 atoms that repeats every 11.3 Å.", "With a U, the energy of elemental O has a shift that is fitted to measured formation enthalpies.", "Only the neutral defect was calculated, though in a crystal with a gap a charged one may cost less.", "An element's sites are numbered in the order in which the structure lists them.", "The remaining notes are on the crystal's structure and ground state.", "In our tests on oxides of divalent Mn or Ni, the gap in r²SCAN with a U was mostly too narrow, by up to 1.8 eV.", "r²SCAN+U can choose the wrong magnetic order, or give one to a crystal that really has none."], "caution": "Some of these results are doubtful; see the notes after them.", "values": {"formation_energy_with_its_atom_put_in_its_element_eV": 1.35, "element_as": "O₂'s fitted energy", "change_of_net_moment_muB": null}, "structure": {"cell": {"a": 5.65, "c": 14.648}, "sites": [["Mg", "3a", 0, 0, 0], ["Ni", "3b", 0, 0, 0.5], ["Ni", "9d", 0.5, 0, 0.5], ["O", "6c", 0, 0, 0.2312], ["O", "18h", 0.154, 0.846, 0.098]], "relaxed_in": "r²SCAN+U (U = 2.4 eV on Ni)", "starting_structure": "a calculated one from the Materials Project"}, "ground_state": {"method": "r²SCAN+U", "program": "dft", "energy_above_hull_meV_per_atom": 55, "magnetic_order": "antiferromagnetic"}, "notes_on_the_results": {"notes": ["Those differ slightly, which adds to the error of any difference between the runs, and can by itself fail a check.", "Of the sites that DFT relaxed, the cheapest is O1.", "Relaxing moves the nearest atoms: 3 Ni by 0.05 Å outwards.", "It has a net moment of 1.12 μB. This cell's electrons don't divide between the spins in whole numbers, as a lone defect's would, so its moment is unsure. The crystal's gap in r²SCAN+U is 0.78 eV, and the vacancy leaves 1.0 empty states about 0.1 eV above the valence band. Its filled levels lie in the valence band or near it, so any electrons that it frees lie that low, which doesn't rule out a deep donor.", "Taken as a simple anion's, the vacancy frees two electrons. A U can hold them on single atoms, so relaxations were started with them on chosen atoms, and with none chosen. In the lowest, they go partly to 3 Ni at 1.9 Å from the empty site. The moment within those atoms' spheres is 0.8 μB, against 0.0 in the crystal. Every start ended in that state. Other placements may be lower.", "A learned potential (PET-OMat) gave DFT its first guesses, and found no other low minimum by pushing the atoms around this vacancy. Also relaxed: O2, 0.53 eV higher (its largest move is Mg's 0.22 Å); another O2, 0.54 eV higher (its largest move is Mg's 0.22 Å).", "The crystal lies above a mixture that has elemental O, so O's chemical potential in it may be above the element's, which would raise the energy by as much."]}, "run_times": {"this_property": ["The learned potential PET-OMat, relaxations of a supercell with a vacancy (103 atoms, 3 defect positions): 71 s on 16 vCPUs (AMD EPYC).", "r²SCAN+U relaxation in a fixed cell, 3 runs (103 atoms, 2×2×2 k-mesh, spin-polarised): from 12 min (4 steps) to 31 min (5 steps) on 16 vCPUs (AMD EPYC), summing to 68 min.", "r²SCAN+U single point (26 atoms, 32 k-points, spin-polarised): 35 s on 4 vCPUs (Intel Xeon).", "r²SCAN+U single point, 2 runs (spin-polarised): 28 s (26 atoms, 200 k-points) and 7.5 min (103 atoms, 50 k-points) on 16 vCPUs (AMD EPYC).", "r²SCAN+U relaxation in a fixed cell, 8 runs (2×2×2 k-mesh, spin-polarised): from 89 s (103 atoms, 4 steps) to 2.4 min (103 atoms, 5 steps) on 16 vCPUs (AMD EPYC), summing to 17 min.", "Together these used 25 vCPU-hours.", "Its runs, timed or not, include those on the perfect crystal, but not any shared ones behind its element's energy."]}}